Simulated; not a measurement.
{"formula": "SiTe2", "space_group": "P-3m1", "property": "core-level binding energy in X-ray photoemission", "of": {"line": "Si 2p3/2"}, "method": {"name": "HSE06 without the valence electrons' spin–orbit coupling, with a core electron lifted to the Fermi level on one atom in a supercell of 36 atoms, and the valence electrons relaxed (ΔSCF)", "program": "dft", "known_error": "In our tests without moments, this calculation in HSE06 missed 25 measured lines of B to Ti by 0.45 eV on average, mostly on the low side."}, "notes": ["The energies are the calculation's own, with no measured line to set their scale. In the supercell, the DFT code's search for a lower state of the electrons was off. Satellites, vibrations and surfaces are left out.", "The remaining notes are on the crystal's structure and ground state.", "A real form can lie above another if it is made at high pressure or temperature. DFT can also misrank two forms, as r²SCAN puts rutile above anatase, and hcp Co above bcc."], "structure": {"cell": {"a": 3.788, "c": 6.74}, "sites": [["Si", "1a", 0, 0, 0], ["Te", "2d", "1/3", "2/3", 0.2386]], "relaxed_in": "r²SCAN+rVV10", "starting_structure": "a calculated one from the Materials Project"}, "values": {"binding_energy_from_the_fermi_level_eV": 99.88, "counted_from": "the Fermi level"}, "ground_state": {"method": "r²SCAN+rVV10", "program": "dft", "energy_above_hull_meV_per_atom": 121, "magnetic_order": "none"}, "notes_on_the_results": {"notes": ["The same calculation in plain r²SCAN gives 101.45 eV. Part of that difference is the core's own, and alike in all of the element's crystals.", "The remaining notes are on the crystal's structure and ground state.", "The crystal lies 121 meV per atom above another structure of this formula, one built by analogy with a form of SiS₂, in space group P2_1/c, whose strongest bonds, judged by their lengths, form a three-dimensional network."]}, "run_times": {"this_property": ["HSE06 single point (3 atoms, 324 k-points): 21 s on 16 vCPUs (AMD EPYC).", "HSE06 ΔSCF core-level binding energy from a ground state and a spin-polarised core-hole run (36 atoms, 3×3×3 k-mesh): 42 min on 32 vCPUs (AMD EPYC).", "r²SCAN+rVV10 single point (3 atoms, 324 k-points): 9 s on 4 vCPUs (AMD EPYC).", "r²SCAN single point (3 atoms, 324 k-points): 9 s on 4 vCPUs (AMD EPYC).", "r²SCAN ΔSCF core-level binding energy from a ground state and a spin-polarised core-hole run (36 atoms, 3×3×3 k-mesh): 1.9 min on 16 vCPUs (AMD EPYC).", "Together these used 23 vCPU-hours."]}}